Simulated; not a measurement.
{"material": "amorphous Si₆₁Zr₂₁Ge₁₈ oxide", "nominal_atomic_percent": {"Ge": 6.0, "O": 66.67, "Si": 20.33, "Zr": 7.0}, "how_its_cells_were_made": "The learned potential PET-MAD-S 1.6 cooled 6 melts of about 100 atoms (starting temperature 3800 to 4200 K) at 84 to 93 K/ps, with its pressure corrected to DFT's, to 45% of their starting temperature, and then to 300 K in a few ps. VASP, in r²SCAN+rVV10 without spin, then relaxed each glass's atoms and volume at 0 K. Springs kept the hot anions from pairing. So fast a quench leaves more disorder than a real glass has, and the composition may really crystallise or unmix.", "cell": "Number 6 of 6. One cell's values scatter about the glass's.", "atoms_in_the_cell": {"Ge": 6, "O": 68, "Si": 21, "Zr": 7}, "structure": {"method": "A learned potential's quench, last relaxed in r²SCAN+rVV10 by our DFT code.", "cubic_cell_side_angstrom": 11.355, "positions_angstrom": {"Ge": [[8.71, 11.3, 4.83], [1.61, 5.32, 1.53], [5.62, 5.25, 1.54], [1.96, 4.19, 10.1], [6.62, 7.48, 11.03], [5.16, 9.95, 1.05]], "O": [[9.48, 7.45, 4.83], [10.55, 5.89, 6.67], [4.56, 10.91, 9.59], [0.79, 0.68, 0.73], [1.94, 10.32, 9.63], [3.28, 3.7, 4.34], [7.31, 3.37, 7.36], [3.28, 4.77, 1.3], [10.48, 9.96, 10.29], [3.04, 5.28, 9.31], [1.23, 2.04, 3.95], [0.16, 9.58, 4.16], [5.67, 4.92, 4.93], [4.93, 7.38, 5.46], [8.06, 1.41, 5.53], [3.65, 9.58, 0.23], [1.08, 4.38, 2.91], [0.9, 3.61, 8.87], [3.01, 2.94, 10.78], [8.49, 0.22, 3.12], [9.27, 4.0, 0.67], [3.58, 8.43, 9.09], [6.04, 1.17, 8.12], [0.28, 9.21, 6.9], [3.79, 0.28, 7.2], [5.65, 0.22, 1.27], [6.4, 9.13, 0.15], [0.91, 4.82, 11.35], [3.09, 9.12, 6.75], [5.09, 6.27, 8.07], [5.34, 3.57, 0.94], [1.61, 11.09, 5.74], [8.42, 5.35, 8.84], [8.08, 6.93, 0.41], [10.24, 11.22, 5.68], [2.67, 10.56, 2.65], [0.85, 6.57, 4.73], [5.25, 2.72, 6.06], [1.42, 7.0, 1.75], [4.09, 10.58, 4.83], [5.03, 9.3, 2.67], [8.03, 3.05, 9.86], [4.94, 6.21, 2.87], [8.98, 3.49, 3.29], [8.78, 8.47, 2.55], [0.2, 1.09, 8.5], [2.92, 8.36, 3.96], [5.79, 9.87, 7.53], [8.38, 5.03, 5.49], [9.49, 7.69, 9.4], [1.01, 4.2, 5.61], [3.61, 4.65, 6.71], [10.44, 7.94, 0.58], [5.0, 3.61, 8.59], [1.64, 6.47, 7.21], [5.45, 6.28, 0.12], [8.38, 1.53, 0.58], [9.84, 3.22, 7.97], [7.99, 9.67, 4.88], [3.28, 2.08, 1.84], [8.25, 7.19, 7.07], [6.45, 2.49, 3.42], [6.91, 7.56, 9.3], [10.45, 2.26, 10.38], [0.67, 7.85, 9.78], [7.24, 5.01, 2.15], [9.67, 5.99, 2.24], [7.05, 7.24, 4.08]], "Si": [[3.44, 9.8, 9.99], [8.81, 4.58, 2.12], [4.18, 4.98, 8.21], [3.11, 10.64, 6.12], [3.74, 3.25, 0.85], [9.15, 6.33, 5.97], [3.72, 9.69, 3.53], [9.22, 7.35, 1.46], [8.41, 3.8, 8.49], [10.61, 8.34, 10.36], [1.62, 3.58, 4.23], [9.02, 2.7, 11.1], [11.03, 2.56, 8.83], [5.85, 2.67, 7.59], [8.29, 8.28, 4.1], [5.1, 11.22, 8.09], [8.29, 6.95, 8.66], [0.71, 5.73, 6.1], [5.64, 6.49, 4.32], [4.39, 4.0, 5.46], [0.19, 10.25, 5.65]], "Zr": [[0.37, 0.08, 10.25], [1.1, 7.96, 3.47], [4.89, 8.1, 7.31], [7.15, 1.24, 2.11], [7.63, 3.24, 4.83], [1.8, 0.94, 2.38], [1.57, 8.24, 8.07]]}}, "density": {"method": "The volume that VASP's r²SCAN+rVV10 gave after the learned potential's quench.", "known_error": "It was 4% from the measured density (root mean square) in 45 oxide glasses and dense films.", "g_per_cm3": 3.12}, "thermal_conductivity": {"method": "Calculated by the harmonic theory of Allen and Feldman, in r²SCAN+rVV10 without spin, by our plane-wave PAW DFT code. That relaxed the cell's atoms again at its volume, to 0.003 eV/Å, and found its force constants by perturbation theory, at 500 eV and Γ. They were interpolated to 4×4×4 wavevectors, with the long-ranged forces of the Born charges. A mode's diffusivity sums its couplings to the others by the heat flux, and we gave that sum's delta function a Gaussian's standard deviation of 1.3 meV, which is four spacings of the lower half of the modes. The modes have Bose–Einstein statistics, and the structure is frozen at every temperature. Anharmonicity, the long free paths of sound waves, any electrons' heat and a film's interfaces are left out.", "known_error": "It usually reads low, and it failed its check on films. For about 55 bulk oxide glasses at room temperature, it gave a median 0.8 of the measured value, and 0.65 to 1.1 for eight in ten. About a quarter of those were measured as diffusivities, which we multiplied by our own heat capacities. For 19 oxide and nitride films the median was 0.8 too, but that range was 0.5 to 1.6, and it predicted the changes between one laboratory's films no better than assuming none. In–Zn and In–Ga–Zn oxides read 0.45 to 0.75, and no oxide of Hf or Zr could be checked. Other temperatures are nearly unchecked, and the cold values can be much lower still, as Si₃N₄'s was at 100 K.", "at_300_k_w_per_m_k": 0.643, "along_x_y_and_z_at_300_k_w_per_m_k": [0.562, 0.661, 0.704], "by_temperature_w_per_m_k": {"100 K": 0.367, "150 K": 0.478, "200 K": 0.55, "250 K": 0.602, "300 K": 0.643, "400 K": 0.7, "500 K": 0.737, "600 K": 0.762}}, "dielectric_response": {"method": "Perturbation theory in r²SCAN+rVV10 by our DFT code, on a shifted 2×2×2 mesh, with the ions' part from the harmonic modes at Γ. One soft mode can dominate that part in a cell.", "known_error": "These weren't themselves checked against measurements. In 356 oxide cells both constants were a median 2% above those of a method in VASP, whose static constant erred by about 25% against measured oxides. That one was 1.6 to 1.8 times too high for five of nine films with much La or Zr, and only 0.4 to 0.6 of the four highest measured constants, those of Nb₂O₅, SrTa₂O₆, LaLuO₃ and a bismuth borate.", "electronic_dielectric_constant": 2.64, "static_dielectric_constant": 6.24, "mean_born_charges_e": {"Ge": 3.34, "O": -1.77, "Si": 3.34, "Zr": 4.28}}, "run_times": ["r²SCAN+rVV10 relaxation, perturbation theory with a field and Allen–Feldman sums in our DFT code (102 atoms): 532 s on 16 vCPUs (AMD EPYC)."]}